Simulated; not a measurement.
{"material": "amorphous In₄₆Ga₂₈Zn₂₀Zr₆ oxide", "nominal_atomic_percent": {"Ga": 11.52, "In": 18.93, "O": 58.85, "Zn": 8.23, "Zr": 2.47}, "how_its_cells_were_made": "The learned potential PET-MAD-S 1.6 cooled 6 melts of about 98 atoms (starting temperature 3200 to 3600 K) at 71 to 210 K/ps, with its pressure corrected to DFT's, to 45% of their starting temperature, and then to 300 K in a few ps. VASP, in r²SCAN+rVV10 without spin, then relaxed each glass's atoms and volume at 0 K. Springs kept the hot anions from pairing. So fast a quench leaves more disorder than a real glass has, and the composition may really crystallise or unmix.", "cell": "Number 3 of 6. One cell's values scatter about the glass's.", "atoms_in_the_cell": {"Ga": 11, "In": 19, "O": 57, "Zn": 8, "Zr": 2}, "structure": {"method": "A learned potential's quench, last relaxed in r²SCAN+rVV10 by our DFT code.", "cubic_cell_side_angstrom": 10.747, "positions_angstrom": {"Ga": [[2.74, 4.71, 0.25], [9.29, 7.79, 3.99], [6.52, 3.28, 0.38], [9.37, 1.63, 10.14], [1.26, 1.94, 1.52], [10.23, 3.57, 5.74], [0.68, 7.71, 6.45], [8.93, 6.36, 0.17], [9.02, 2.22, 2.34], [6.33, 0.74, 1.89], [4.59, 0.36, 4.29]], "In": [[3.68, 6.81, 3.13], [9.04, 0.28, 4.42], [10.26, 4.96, 2.78], [4.04, 3.39, 2.85], [1.3, 9.81, 3.68], [6.76, 8.54, 2.01], [9.57, 10.19, 7.55], [2.2, 4.73, 5.8], [7.78, 3.6, 8.04], [1.39, 9.75, 9.34], [1.73, 0.77, 6.49], [1.29, 7.6, 1.07], [5.49, 5.84, 6.13], [7.06, 2.85, 4.75], [7.35, 9.35, 9.79], [6.99, 8.93, 5.86], [6.95, 5.33, 2.78], [1.08, 2.7, 8.86], [4.27, 8.92, 9.25]], "O": [[8.38, 3.81, 3.08], [9.57, 2.87, 8.81], [3.21, 2.2, 8.71], [2.81, 9.86, 7.66], [9.12, 4.65, 6.7], [5.54, 4.18, 1.68], [9.75, 7.48, 5.75], [0.44, 1.62, 10.64], [2.21, 7.58, 9.69], [2.72, 3.13, 1.24], [5.7, 10.55, 8.87], [10.74, 3.0, 2.3], [8.17, 2.31, 0.66], [0.42, 9.3, 0.32], [10.6, 8.49, 2.91], [6.07, 4.63, 4.53], [7.43, 5.29, 0.43], [8.83, 0.04, 9.41], [8.01, 10.72, 6.28], [8.41, 8.09, 0.59], [4.21, 5.22, 9.94], [9.83, 0.49, 2.48], [5.61, 6.89, 2.22], [5.32, 10.17, 5.78], [2.11, 0.64, 2.47], [2.58, 6.01, 1.53], [0.37, 4.8, 4.67], [9.46, 6.32, 9.13], [6.56, 2.49, 6.73], [6.2, 3.1, 9.35], [5.11, 10.25, 2.71], [5.33, 1.73, 0.78], [7.36, 10.27, 1.05], [0.15, 8.64, 7.94], [7.9, 8.54, 7.88], [4.56, 7.42, 4.93], [1.16, 2.92, 6.55], [5.73, 8.12, 10.5], [8.7, 6.44, 2.98], [4.89, 2.11, 4.19], [7.4, 1.33, 3.29], [3.9, 4.83, 7.07], [7.93, 9.11, 3.88], [7.21, 6.96, 5.66], [3.26, 10.32, 10.43], [10.57, 6.01, 0.97], [9.15, 2.26, 5.14], [2.93, 10.68, 4.98], [0.13, 10.51, 5.39], [4.43, 7.65, 7.58], [3.26, 4.92, 4.03], [1.9, 8.22, 5.21], [1.45, 6.19, 7.19], [0.56, 0.65, 8.17], [2.67, 8.58, 2.47], [6.83, 5.52, 7.84], [1.52, 4.6, 9.61]], "Zn": [[4.5, 3.67, 8.54], [4.4, 1.16, 9.86], [3.23, 6.24, 8.44], [9.59, 9.63, 1.37], [0.64, 6.27, 9.08], [5.67, 6.18, 0.06], [6.3, 0.74, 7.33], [3.4, 10.18, 1.57]], "Zr": [[8.5, 6.55, 7.31], [3.64, 8.82, 6.07]]}}, "density": {"method": "The volume that VASP's r²SCAN+rVV10 gave after the learned potential's quench.", "known_error": "It was 4% from the measured density (root mean square) in 45 oxide glasses and dense films.", "g_per_cm3": 6.11}, "thermal_conductivity": {"method": "Calculated by the harmonic theory of Allen and Feldman, in r²SCAN+rVV10 without spin, by our plane-wave PAW DFT code. That relaxed the cell's atoms again at its volume, to 0.003 eV/Å, and found its force constants by perturbation theory, at 500 eV and Γ. They were interpolated to 4×4×4 wavevectors, with the long-ranged forces of the Born charges. A mode's diffusivity sums its couplings to the others by the heat flux, and we gave that sum's delta function a Gaussian's standard deviation of 1 meV, which is four spacings of the lower half of the modes. The modes have Bose–Einstein statistics, and the structure is frozen at every temperature. Anharmonicity, the long free paths of sound waves, any electrons' heat and a film's interfaces are left out.", "known_error": "It usually reads low, and it failed its check on films. For about 55 bulk oxide glasses at room temperature, it gave a median 0.8 of the measured value, and 0.65 to 1.1 for eight in ten. About a quarter of those were measured as diffusivities, which we multiplied by our own heat capacities. For 19 oxide and nitride films the median was 0.8 too, but that range was 0.5 to 1.6, and it predicted the changes between one laboratory's films no better than assuming none. In–Zn and In–Ga–Zn oxides read 0.45 to 0.75, and no oxide of Hf or Zr could be checked. Other temperatures are nearly unchecked, and the cold values can be much lower still, as Si₃N₄'s was at 100 K.", "at_300_k_w_per_m_k": 0.78, "along_x_y_and_z_at_300_k_w_per_m_k": [0.737, 0.786, 0.818], "by_temperature_w_per_m_k": {"100 K": 0.455, "150 K": 0.588, "200 K": 0.677, "250 K": 0.738, "300 K": 0.78, "400 K": 0.832, "500 K": 0.86, "600 K": 0.876}}, "dielectric_response": {"method": "Perturbation theory in r²SCAN+rVV10 by our DFT code, on a shifted 2×2×2 mesh, with the ions' part from the harmonic modes at Γ. One soft mode can dominate that part in a cell.", "known_error": "These weren't themselves checked against measurements. In 356 oxide cells both constants were a median 2% above those of a method in VASP, whose static constant erred by about 25% against measured oxides. That one was 1.6 to 1.8 times too high for five of nine films with much La or Zr, and only 0.4 to 0.6 of the four highest measured constants, those of Nb₂O₅, SrTa₂O₆, LaLuO₃ and a bismuth borate.", "electronic_dielectric_constant": 4.16, "static_dielectric_constant": 14.6, "mean_born_charges_e": {"Ga": 2.92, "In": 3.25, "O": -2.12, "Zn": 2.2, "Zr": 4.84}}, "notes_on_the_results": {"remarks": ["1 of the 6 melts showed Bragg peaks at first, and ended amorphous only when cooled again, faster."]}, "run_times": ["r²SCAN+rVV10 relaxation, perturbation theory with a field and Allen–Feldman sums in our DFT code (97 atoms): 627 s on 16 vCPUs (AMD EPYC)."]}